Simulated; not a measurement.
{"kind": "the pinning of a ferroelectric domain wall by a point defect", "material": "ZrO₂", "phase": "the polar orthorhombic phase (Pca2₁), with its long axis a, its polar and spacer layers of oxygen stacked along b, and its polar axis c. Its non-polar parent is taken as the cubic fluorite", "condition": "on its own relaxed lattice", "wall": "180° wall on (100), with the tetragonal pattern reversed and the polar layers in register", "domains": "B is A under the operation (a,b,−c) about a cation's site of the cubic fluorite. The tetragonal pattern is the oxygen columns' alternating shift along a.", "route": "As the wall moves, the threefold oxygens pass through the cations' plane, into the next tetrahedron along c.", "defect": "a proton bound to O, with a charge of +1", "site": "at (0.25, 0.75, 0.25) of the non-polar parent's cell. The oxygen's site has 3 cation neighbours in A and 3 in B", "method": "Plane-wave PAW DFT at 0 K, with no applied field and no zero-point energy, in our DFT code, whose builds are named with the runs below. The main method is r²SCAN+rVV10, on whose forces the structures were relaxed. The periodic cell has 192 sites and two walls, and is 42 Å long. Its vectors are held at the clean cell's, midway through a step. The defect repeats every 7.2 Å along the wall, one to 51 Å², and every energy is for that area. A uniform background balances its charge, with no correction. Its images make a charged sheet, whose field can attract a wall that is more polarisable than a domain. One wall was put at 6 places, 2.6 Å apart. At each, the defect began on its own site, wherever the switching had carried that, and its diffusion wasn't searched. Deep in a domain the defect lies 10.6 Å or more from either wall. Each time DFT relaxed it, the learned potential PET-MAD then relaxed 11 shaken copies, and DFT tried the lowest other forms that it found, and those from the wall's other places, if any. PET-MAD also relaxed up to 12 starts each time with one nearby oxygen moved by about 1 Å. DFT tried up to three low forms from those, and any like forms from the other places, short of a hop, which lowered none of the structures. Switching carries the defect along, and a wall that leaves it behind wasn't calculated. A wall's stated distance leaves out any slide or lean of under a fifth of a step. At its lowest place, the host's moves and any empty site count from a clean cell whose wall lies only about there, which can shift them by 0.1 Å or more. A climbing elastic band joins each place to the next. It began on the clean wall's path, and on another too where PET-MAD found a lower one from other orders of the moving rows. The values in r²SCAN, PBEsol, LDA and HSE06 are single points on the main method's structures, stretched to each one's own lattice, which tend to agree better than separate relaxations would. Our DFT code's energies are on a shifted 2×2×1 k-mesh, at a cutoff of 540 eV (510 in HSE06). Its search for lower electronic states was on for each of those points, which were closed shells, without spin.", "numerical_checks": "For 55 cases in AlN, GaN and ZnO, a cell of 1.5 or 2 times the area, with longer columns, changed 54 bindings by 0.012 eV on average (7% of their mean size, and 0.15 eV at most, though some under 0.04 eV rose by half or more), and one by 0.22 eV, or 46% (GaN's N vacancy with a charge of +3, which took another form in the wider cell). But the barrier through the defect, less the clean wall's, fell in 46 of the 47 that have one, on average by about 100% of its mean size, and in nine enough to change its sign. For three defects in PbTiO₃, at 2.25 times the area, those two changes were 27% and 87%. For six at HfO₂'s Pbca wall, at twice the area, they were 7% and 104%, and for a charged vacancy the second changed sign. At another of HfO₂'s (010) walls three bindings fell by 8 to 38%, most for a charged vacancy that had held the wall partway through a step. So barriers, and such bindings, hold only for the cell that is named. Other walls of fluorites, and the niobates, hadn't been compared so. In 16 cases VASP's bindings on the same structures differed by 4% on average. Three times as many shaken copies changed none of 15 defects in AlN, HfO₂ and PbTiO₃ by over 1 meV, but shakes can miss a lower form altogether. Only fluorites can have had such starts, and the method says if they did. ", "series": ["The 180° wall on (100), with the tetragonal pattern reversed and the polar layers in register, moving so that the threefold oxygens pass through the cations' plane, into the next tetrahedron along c, in ZrO₂, on its own relaxed lattice, with a defect at (0.25, 0.75, 0.25) of the non-polar parent's cell, in a supercell of 192 sites, changing the defect", "The 180° wall on (100), with the tetragonal pattern reversed and the polar layers in register, moving so that the threefold oxygens pass through the cations' plane, into the next tetrahedron along c, with a proton bound to O, with a charge of +1, at (0.25, 0.75, 0.25) of the non-polar parent's cell, in a supercell of 192 sites, changing the crystal"], "lab_check": "No measured wall energy, barrier or binding energy was found for HfO₂ or ZrO₂, so these values are unchecked. Of the first twelve 180° walls calculated in Hf₀.₅Zr₀.₅O₂, the main method's lowest is the one that is locally Pbca, which is the one that has been imaged (PMC8814215). That is a weak test, since earlier calculations agree. A preprint's line scans find more La at two of HfO₂'s walls than in the domains (arXiv:2603.15041), and our mark, set beforehand, was that La paired with a vacancy binds by over 0.05 eV at more than half of the walls. It does so at four of the six that were calculated, one of them by only 0.07 eV, and the other two give no binding, since the vacancy hops. That too is weak, as it tests only a sign, and our rule for telling a hop was settled after those runs.", "frame": "The wall lies in the xy plane, with the domain A above it and B below, and a step moves it upwards, so that B grows. From the non-polar parent, A's cations are shifted against its anions towards +x, and B's towards −x, and at a 90° wall both towards +z as well. A row is a line of atoms along x.", "meanings": "The binding energy is how far the lowest of the wall's places lies below the defect deep in the domain that it prefers. It's about zero or negative for a defect that repels the wall. It's counted from the named site, and another may be far lower even in a domain. The highest climb is the largest rise from any place to a later one as the wall passes, where steps beyond those calculated are taken to have the clean barrier.", "binding_energy_eV": {"r²SCAN+rVV10": 0.315, "r²SCAN": 0.326, "PBEsol": 0.307, "LDA": 0.318, "HSE06": 0.35}, "energy_deep_in_B_less_that_deep_in_A_eV": {"r²SCAN+rVV10": 0.002, "r²SCAN": 0.003, "PBEsol": 0.002, "LDA": 0.001, "HSE06": 0.004}, "clean_wall's_barrier_eV": {"r²SCAN+rVV10": 0.077, "r²SCAN": 0.071, "PBEsol": 0.086, "LDA": 0.103, "HSE06": 0.079}, "barrier_of_the_step_through_the_defect_upwards_and_downwards_eV": {"r²SCAN+rVV10": [0.175, 0.0], "r²SCAN": [0.174, 0.0], "PBEsol": [0.162, 0.0], "LDA": [0.179, 0.0], "HSE06": [0.185, 0.0]}, "highest_climb_to_pass_the_defect_upwards_and_downwards_eV": {"r²SCAN+rVV10": [0.399, 0.392], "r²SCAN": [0.401, 0.397], "PBEsol": [0.402, 0.392], "LDA": [0.436, 0.421], "HSE06": [0.433, 0.429]}, "agreement": "The methods agree on the sign of the defect's binding energy to the wall, and span 12% of the largest value. Every method puts the barrier of the step through the defect, as the mean of its two directions, less the clean wall's within 0.02 of zero. The methods agree on the sign of the highest climb to pass the defect, in the harder direction, less the clean wall's barrier, and span 11% of the largest value.", "as_the_wall_passes": {"states": ["defect deep in A", "wall 5.3 Å below the proton's anion", "top of band 1", "wall 2.7 Å below the proton's anion", "top of band 2", "wall 0.0 Å below the proton's anion", "top of band 3", "wall 2.6 Å above the proton's anion", "top of band 4", "wall 5.3 Å above the proton's anion", "top of band 5", "wall 7.8 Å above the proton's anion", "defect deep in B"], "energies_eV": {"r²SCAN+rVV10": [0.0, -0.018, 0.073, -0.056, 0.002, -0.315, -0.139, -0.139, 0.033, 0.008, 0.084, -0.001, 0.002], "r²SCAN": [0.0, -0.019, 0.067, -0.06, -0.009, -0.326, -0.153, -0.153, 0.022, 0.002, 0.075, -0.002, 0.003], "PBEsol": [0.0, -0.017, 0.083, -0.055, 0.015, -0.307, -0.144, -0.144, 0.043, 0.014, 0.095, 0.0, 0.002], "LDA": [0.0, -0.018, 0.1, -0.055, 0.034, -0.318, -0.139, -0.139, 0.064, 0.023, 0.118, 0.002, 0.001], "HSE06": [0.0, -0.02, 0.077, -0.063, -0.005, -0.35, -0.165, -0.165, 0.025, 0.0, 0.082, -0.001, 0.004]}}, "in_r²SCAN+rVV10": {"clean_wall_energy_mJ_per_m2": 232, "single_domain": {"lattice_Å": {"a": 5.271, "b": 5.06, "c": 5.083}, "change_of_polarisation_as_the_wall_passes_by_Berry_phases_µC_per_cm2": 132.8}, "deep_in_A": {"a proton bound to O": {"distances_to_the_nearest_counter_ions_Å": [0.97, 1.96], "Bader_charge": 0.57}, "furthest_move_of_a_host_atom": "Zr, by 0.16 Å"}, "deep_in_B": {"a proton bound to O": {"distances_to_the_nearest_counter_ions_Å": [0.97, 1.96], "Bader_charge": 0.57}, "furthest_move_of_a_host_atom": "Zr, by 0.16 Å"}, "at_the_lowest_of_the_wall's_places": {"a proton bound to O": {"distances_to_the_nearest_counter_ions_Å": [0.97, 2.09], "Bader_charge": 0.57}, "furthest_move_of_a_host_atom": "Zr, by 0.15 Å"}}, "from_the_last_filled_level_to_the_first_empty_one_on_the_k-mesh_deep_in_A_deep_in_B_and_at_the_lowest_place_eV": {"about": "The charged sheet bends the bands across this cell, which can narrow these by 1 eV or more, and in a squat cell its images can widen them. So they're neither the crystal's gap nor a lone defect's level.", "r²SCAN+rVV10": [3.89, 3.73, 3.96], "HSE06": [4.96, 4.79, 5.0], "with_the_walls_and_no_defect": {"r²SCAN+rVV10": 4.28, "HSE06": 5.4}}, "structure_in_r²SCAN+rVV10": {"about": "The atoms within 3.9 Å of the defect at the lowest of the wall's places, in Å from it.", "atoms": ["H 0.000 0.000 0.000", "O 0.418 0.522 -0.700", "O -1.197 -1.260 1.164", "O 1.334 -1.227 1.055", "O 0.678 1.451 1.741", "O -1.134 -1.508 -1.495", "O -1.888 1.461 0.386", "Zr 0.047 2.526 0.030", "Zr -2.584 -0.307 -0.349", "Zr 2.617 -0.331 -0.351", "Zr 0.060 -0.298 2.657", "Zr 0.043 -2.696 -0.023", "Zr 0.269 -0.393 -2.730", "O 1.399 -1.895 -1.492", "O 2.357 0.532 -2.216", "O 3.147 1.484 0.405", "O -2.750 0.527 -2.234", "O -0.344 1.421 -3.350", "O -1.825 0.685 3.096", "O 1.400 3.143 -1.464"]}, "run_times": ["r²SCAN+rVV10 relaxation of the unit cell in our DFT code, with starts or steps proposed by the learned potential PET-MAD, and its Berry phases (12 atoms): 42 s on 8 vCPUs (AMD EPYC).", "r²SCAN+rVV10 relaxations and elastic bands of a clean wall in our DFT code, with starts or steps proposed by the learned potential PET-MAD and a rough term for long-range fields (96 atoms): 1,912 s on 16 vCPUs (Intel Xeon).", "r²SCAN+rVV10 single points in our DFT code, with a search for lower electronic states, 3 runs (96 to 193 atoms): 589 to 1,674 s each on 16 vCPUs (AMD EPYC, Intel Xeon).", "r²SCAN+rVV10 relaxations and elastic bands of the clean wall in the defect's cell, in our DFT code, with starts or steps proposed by the learned potential PET-MAD (192 atoms): 2,374 s on 32 vCPUs (AMD EPYC).", "r²SCAN+rVV10 relaxations of the defect with the wall at one place, in our DFT code, with starts or steps proposed by the learned potential PET-MAD, 8 runs (193 atoms): 309 to 685 s each on 16 vCPUs (AMD EPYC, Intel Xeon).", "r²SCAN+rVV10 relaxations in our DFT code, where the defect's forms at the wall's places differed, from each other's: 21 s on 16 vCPUs (Intel Xeon).", "a search by the learned potential PET-MAD for forms of the defect with one anion moved far, and r²SCAN+rVV10 relaxations in our DFT code of any low ones, 8 runs (193 atoms): 125 to 720 s each on 16 vCPUs (AMD EPYC, Intel Xeon).", "r²SCAN+rVV10 elastic bands of one step of the wall, in our DFT code, with starts or steps proposed by the learned potential PET-MAD, 5 runs (193 atoms): 1,007 to 2,830 s each on 16 vCPUs (AMD EPYC, Intel Xeon).", "r²SCAN relaxation of the unit cell in our DFT code, with starts or steps proposed by the learned potential PET-MAD, and its Berry phases (12 atoms): 49 s on 8 vCPUs (AMD EPYC).", "r²SCAN single points in our DFT code, with a search for lower electronic states, 2 runs (192 to 193 atoms): 1,275 to 1,922 s each on 16 vCPUs (Intel Xeon).", "PBEsol relaxation of the unit cell in our DFT code, with starts or steps proposed by the learned potential PET-MAD, and its Berry phases (12 atoms): 51 s on 8 vCPUs (AMD EPYC).", "PBEsol single points in our DFT code, with a search for lower electronic states, 2 runs (192 to 193 atoms): 203 to 671 s each on 16 vCPUs (AMD EPYC, Intel Xeon).", "LDA relaxation of the unit cell in our DFT code, with starts or steps proposed by the learned potential PET-MAD, and its Berry phases (12 atoms): 42 s on 8 vCPUs (AMD EPYC).", "LDA single points in our DFT code, with a search for lower electronic states, 2 runs (192 to 193 atoms): 201 to 420 s each on 16 vCPUs (AMD EPYC, Intel Xeon).", "HSE06 relaxation of the unit cell in our DFT code, with starts or steps proposed by the learned potential PET-MAD (12 atoms): 51 s on 8 vCPUs (AMD EPYC).", "HSE06 single points in our DFT code, with a search for lower electronic states, 2 runs (192 to 193 atoms): 3,836 to 9,603 s each on 32 vCPUs (Intel Xeon)."]}